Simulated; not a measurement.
{"material": "amorphous Mg₀.₇La₀.₃O₁.₁₅ on GaN", "family": "amorphous insulators on GaN and silicon carbide", "design": {"channel": "GaN", "host": "Mg", "guest": "La", "share": 0.3, "nitrogen": 0}, "what": "one cell of amorphous Mg₀.₇La₀.₃O₁.₁₅", "formula": "La16Mg37O61", "method": "Quenched from the melt with the learned potential PET-MAD, which also gave the vibrations, and relaxed with its cell in r²SCAN (our DFT code). The gap with vibrations is from one snapshot, so its difference from the gap at rest is noisy. A gap is at Γ. It passes over one filled level for every 20 anions, and up to as many empty ones that are spread over fewer than ten atoms. The optical permittivity is from r²SCAN in VASP.", "check_against_measurements": {"summary": "Barriers for holes were compared with 18 photoemission values from three groups, mostly of simple oxides on GaN. A change of insulator within one group's values was 0.63 eV off, against 1.03 eV for predicting no change, but among the metal oxides alone it was hardly better than predicting no change. Barriers for electrons failed the same check (1.6 eV off, no better than no change), and oxynitrides, the interface's own dipole and the other properties are unchecked.", "properties": {"barrier for holes": {"bar": "missed, with an error in a change of 0.63 eV, where 0.5 was allowed and predicting no change gives 1.03", "least_change_taken_as_resolved": "0.65 eV"}}, "failed": {"barrier for electrons": "an error in a change of 1.63 eV, against a bar of 0.50 and 1.60 for predicting no change"}}, "known_limit": "Against 12 measured cases on GaN and SiC, ten of this method's conduction edges were within about 0.8 eV, as often high as low. MgO's was about 3 eV too low, and that of an oxide of Al and Ti 1.5 eV too high. So a change in the barrier for electrons between insulators was no better than predicting none.", "caveats": ["By our own rule, a cell is partly crystallised if its cations' strongest Bragg peak is over half a perfect crystal's. Glassy ones have 0.15 to 0.4 of it, and some lie between.", "The hybrid's gaps of these glasses can miss those of real films by about 2 eV either way. Silica's is 9.9 eV against a measured 8.9 (Afanas'ev and Stesmans, 2000), and MgO's barriers on GaN are 2.3 eV for holes and 0.1 for electrons, against a measured 1.2 and 2.8 (Supardan and colleagues, 2019)."], "quench_ps": 13.8, "partly_crystallised": false, "density_g_cm3": 4.269, "optical_permittivity_zz": 3.417, "gap_ev": {"r2scan": 3.471, "hse06": 4.402, "dielectric_dependent_pbe0": 5.511, "dielectric_dependent_pbe0_with_vibrations": 5.329}, "cations": {"La": {"anions_around": 6.25, "median_bond_angstrom": 2.464}, "Mg": {"anions_around": 4.486, "median_bond_angstrom": 2.013}}, "largest_force_left_ev_angstrom": 0.018, "structure_from_learned_potential": {"lattice_angstrom": [[11.772, 0.0, 0.0], [0.0, 11.772, 0.0], [0.0, 0.0, 11.772]], "sites_fractional": [["O", 0.4565, 0.1904, 0.7187], ["O", 0.4802, 0.6262, 0.6762], ["O", 0.2701, 0.0642, 0.8267], ["Mg", 0.5767, 0.817, 0.3738], ["O", 0.4514, 0.2121, 0.4244], ["Mg", 0.1393, 0.6497, 0.282], ["Mg", 0.127, 0.0338, 0.1257], ["Mg", 0.6798, 0.7649, 0.1195], ["Mg", 0.7945, 0.3106, 0.9378], ["Mg", 0.0625, 0.2066, 0.5263], ["Mg", 0.7529, 0.1484, 0.7584], ["O", 0.8236, 0.308, 0.7693], ["O", 0.9253, 0.8066, 0.4381], ["O", 0.1881, 0.7366, 0.8772], ["O", 0.3431, 0.3037, 0.1959], ["Mg", 0.562, 0.9896, 0.1517], ["La", 0.3586, 0.1475, 0.0442], ["Mg", 0.0286, 0.7237, 0.8804], ["O", 0.5432, 0.8375, 0.2102], ["Mg", 0.329, 0.6866, 0.7683], ["O", 0.0535, 0.1677, 0.6901], ["La", 0.0526, 0.9468, 0.3868], ["La", 0.5714, 0.5835, 0.8994], ["Mg", 0.8087, 0.9018, 0.5008], ["O", 0.1283, 0.3532, 0.8057], ["O", 0.1121, 0.9636, 0.9783], ["O", 0.8337, 0.5995, 0.5204], ["Mg", 0.6497, 0.4812, 0.4105], ["La", 0.2716, 0.1907, 0.3582], ["Mg", 0.6886, 0.1878, 0.1273], ["O", 0.1755, 0.3343, 0.5258], ["O", 0.6613, 0.941, 0.4443], ["La", 0.2657, 0.2268, 0.7141], ["O", 0.9059, 0.0433, 0.5075], ["O", 0.8052, 0.8336, 0.2104], ["O", 0.0909, 0.8958, 0.6099], ["Mg", 0.1866, 0.3288, 0.1321], ["O", 0.9756, 0.5607, 0.9199], ["La", 0.0467, 0.1332, 0.8992], ["O", 0.1603, 0.1833, 0.0604], ["O", 0.5725, 0.4108, 0.8033], ["La", 0.8505, 0.6592, 0.3199], ["O", 0.9378, 0.7289, 0.7438], ["O", 0.667, 0.1962, 0.9037], ["O", 0.5334, 0.1534, 0.1743], ["Mg", 0.4816, 0.4548, 0.6748], ["Mg", 0.8216, 0.9999, 0.2002], ["La", 0.7958, 0.854, 0.8347], ["La", 0.2866, 0.89, 0.5692], ["O", 0.4117, 0.803, 0.4244], ["O", 0.3222, 0.4302, 0.7051], ["O", 0.5982, 0.9703, 0.7985], ["Mg", 0.2293, 0.902, 0.8755], ["O", 0.375, 0.2881, 0.918], ["Mg", 0.5063, 0.8603, 0.8968], ["Mg", 0.4962, 0.2748, 0.2781], ["O", 0.742, 0.5629, 0.7701], ["O", 0.449, 0.9974, 0.5967], ["Mg", 0.165, 0.4491, 0.6584], ["Mg", 0.9186, 0.4625, 0.4871], ["O", 0.1789, 0.7966, 0.3678], ["O", 0.0372, 0.5561, 0.3991], ["Mg", 0.4309, 0.0214, 0.7623], ["Mg", 0.5072, 0.1542, 0.5667], ["Mg", 0.7065, 0.4102, 0.7073], ["La", 0.0335, 0.7018, 0.5717], ["Mg", 0.3015, 0.4315, 0.881], ["O", 0.2751, 0.5361, 0.3487], ["O", 0.6061, 0.6513, 0.4159], ["O", 0.7413, 0.3414, 0.094], ["O", 0.2683, 0.6786, 0.154], ["Mg", 0.9584, 0.8328, 0.1278], ["O", 0.74, 0.8498, 0.643], ["La", 0.3863, 0.5036, 0.1758], ["O", 0.9217, 0.2967, 0.5231], ["Mg", 0.0574, 0.4212, 0.9396], ["O", 0.1053, 0.3206, 0.2766], ["O", 0.4769, 0.9884, 0.0024], ["Mg", 0.6266, 0.0449, 0.9425], ["O", 0.8033, 0.4368, 0.3393], ["O", 0.3752, 0.8533, 0.7932], ["O", 0.8793, 0.0358, 0.794], ["Mg", 0.6673, 0.4724, 0.1629], ["O", 0.1682, 0.0844, 0.4784], ["Mg", 0.1502, 0.4344, 0.392], ["O", 0.6152, 0.4386, 0.5675], ["O", 0.7596, 0.6094, 0.1357], ["La", 0.3907, 0.6199, 0.4874], ["O", 0.9547, 0.3003, 0.9987], ["Mg", 0.2338, 0.6328, 0.998], ["O", 0.2496, 0.6894, 0.611], ["O", 0.2586, 0.0255, 0.2282], ["O", 0.7103, 0.0253, 0.0807], ["O", 0.6336, 0.7737, 0.9536], ["O", 0.671, 0.1303, 0.6119], ["Mg", 0.5238, 0.2671, 0.8474], ["La", 0.6784, 0.6636, 0.608], ["Mg", 0.6171, 0.9627, 0.6164], ["La", 0.3341, 0.8391, 0.2418], ["O", 0.99, 0.9827, 0.1971], ["La", 0.9099, 0.325, 0.2073], ["O", 0.8067, 0.162, 0.2556], ["O", 0.3662, 0.586, 0.904], ["Mg", 0.9043, 0.5665, 0.7677], ["O", 0.5405, 0.5235, 0.073], ["O", 0.0036, 0.6777, 0.1808], ["Mg", 0.9842, 0.0171, 0.6571], ["Mg", 0.9006, 0.6287, 0.051], ["La", 0.7752, 0.1805, 0.4577], ["O", 0.5547, 0.4271, 0.2851], ["O", 0.1999, 0.4599, 0.0274], ["Mg", 0.971, 0.3221, 0.6954], ["O", 0.9105, 0.7823, 0.9805], ["O", 0.0028, 0.4895, 0.6526]]}, "structure_after_r2scan": {"lattice_angstrom": [[11.612, -0.086, -0.274], [-0.086, 11.921, -0.228], [-0.274, -0.228, 11.526]], "sites_fractional": [["O", 0.4548, 0.1942, 0.7413], ["O", 0.4796, 0.6247, 0.6849], ["O", 0.262, 0.078, 0.8254], ["Mg", 0.5952, 0.8265, 0.3594], ["O", 0.4422, 0.2182, 0.4335], ["Mg", 0.1361, 0.6344, 0.2863], ["Mg", 0.1119, 0.0037, 0.1063], ["Mg", 0.6513, 0.7372, 0.1198], ["Mg", 0.8073, 0.3181, 0.9482], ["Mg", 0.0426, 0.1944, 0.5074], ["Mg", 0.7693, 0.1619, 0.7599], ["O", 0.8431, 0.3181, 0.779], ["O", 0.9368, 0.8085, 0.4463], ["O", 0.1959, 0.747, 0.8776], ["O", 0.3301, 0.2907, 0.2003], ["Mg", 0.5537, 0.9875, 0.1309], ["La", 0.3609, 0.1611, 0.0256], ["Mg", 0.0392, 0.7856, 0.9026], ["O", 0.5272, 0.8439, 0.1975], ["Mg", 0.3189, 0.6815, 0.7746], ["O", 0.0493, 0.1694, 0.6803], ["La", 0.064, 0.9286, 0.3725], ["La", 0.5661, 0.582, 0.9043], ["Mg", 0.8144, 0.9058, 0.4904], ["O", 0.14, 0.3465, 0.8085], ["O", 0.0874, 0.9489, 0.9428], ["O", 0.8505, 0.6079, 0.5342], ["Mg", 0.6404, 0.4845, 0.4058], ["La", 0.2673, 0.1643, 0.3383], ["Mg", 0.6824, 0.1913, 0.1201], ["O", 0.1572, 0.3335, 0.5336], ["O", 0.6718, 0.9696, 0.4315], ["La", 0.2581, 0.2218, 0.6775], ["O", 0.9214, 0.0442, 0.4936], ["O", 0.7704, 0.8331, 0.2299], ["O", 0.1194, 0.9002, 0.6562], ["Mg", 0.1626, 0.3065, 0.131], ["O", 0.0184, 0.5737, 0.9353], ["La", 0.0517, 0.138, 0.8871], ["O", 0.1641, 0.1536, 0.0651], ["O", 0.5914, 0.4142, 0.8011], ["La", 0.8455, 0.6533, 0.3285], ["O", 0.9457, 0.7464, 0.7572], ["O", 0.6831, 0.1994, 0.9066], ["O", 0.5267, 0.1491, 0.1736], ["Mg", 0.4879, 0.4545, 0.672], ["Mg", 0.8043, 0.0029, 0.2099], ["La", 0.7933, 0.8578, 0.8338], ["La", 0.3003, 0.9001, 0.5624], ["O", 0.434, 0.8011, 0.4283], ["O", 0.3332, 0.4081, 0.7044], ["O", 0.6023, 0.9627, 0.7864], ["Mg", 0.2116, 0.9092, 0.8264], ["O", 0.4205, 0.328, 0.9647], ["Mg", 0.5033, 0.8595, 0.8745], ["Mg", 0.4872, 0.2731, 0.2824], ["O", 0.7566, 0.5767, 0.7807], ["O", 0.4484, 0.0156, 0.5953], ["Mg", 0.1784, 0.4657, 0.6572], ["Mg", 0.9196, 0.4642, 0.4943], ["O", 0.195, 0.7712, 0.399], ["O", 0.0286, 0.5286, 0.3785], ["Mg", 0.4299, 0.0327, 0.7718], ["Mg", 0.5073, 0.17, 0.582], ["Mg", 0.7257, 0.4231, 0.7116], ["La", 0.0391, 0.7055, 0.5893], ["Mg", 0.3033, 0.4168, 0.8798], ["O", 0.2741, 0.5221, 0.3463], ["O", 0.6377, 0.6603, 0.4019], ["O", 0.7361, 0.3461, 0.0958], ["O", 0.2524, 0.6594, 0.1528], ["Mg", 0.9142, 0.827, 0.1453], ["O", 0.7391, 0.8531, 0.6264], ["La", 0.3784, 0.4894, 0.1557], ["O", 0.9092, 0.2984, 0.5142], ["Mg", 0.0628, 0.4188, 0.9393], ["O", 0.1002, 0.2891, 0.286], ["O", 0.4734, 0.0005, 0.97], ["Mg", 0.6313, 0.0503, 0.9271], ["O", 0.7887, 0.4501, 0.3387], ["O", 0.367, 0.8576, 0.7631], ["O", 0.8818, 0.0392, 0.7878], ["Mg", 0.6667, 0.4797, 0.1675], ["O", 0.1746, 0.0789, 0.4836], ["Mg", 0.1514, 0.4178, 0.3911], ["O", 0.6218, 0.4508, 0.5673], ["O", 0.7761, 0.6004, 0.1283], ["La", 0.372, 0.6265, 0.4882], ["O", 0.9709, 0.3093, 0.0199], ["Mg", 0.2054, 0.6219, 0.9868], ["O", 0.2312, 0.6276, 0.6245], ["O", 0.2295, 0.9812, 0.2354], ["O", 0.706, 0.0255, 0.0737], ["O", 0.6229, 0.7708, 0.9437], ["O", 0.6705, 0.1409, 0.6204], ["Mg", 0.5401, 0.2813, 0.8601], ["La", 0.6819, 0.6639, 0.6091], ["Mg", 0.6192, 0.9725, 0.611], ["La", 0.3352, 0.8152, 0.2381], ["O", 0.9733, 0.9746, 0.1945], ["La", 0.9028, 0.3355, 0.2284], ["O", 0.798, 0.1675, 0.255], ["O", 0.3525, 0.5759, 0.9065], ["Mg", 0.9242, 0.5846, 0.7854], ["O", 0.5461, 0.5856, 0.102], ["O", 0.0018, 0.7, 0.1993], ["Mg", 0.9932, 0.0134, 0.6534], ["Mg", 0.9175, 0.6297, 0.0532], ["La", 0.7607, 0.1674, 0.4527], ["O", 0.5466, 0.4224, 0.2747], ["O", 0.204, 0.437, 0.0361], ["Mg", 0.9851, 0.3285, 0.6882], ["O", 0.8975, 0.7801, 0.9877], ["O", 0.0081, 0.4947, 0.6634]]}, "run_times": ["r²SCAN and HSE06 on the channel's crystal in our DFT code (4 atoms): 11 s on 16 vCPUs (Intel Xeon).", "melt, quench and vibrations of the glass with PET-MAD, 6 runs (114 atoms): 1,351 to 1,488 s each on 4 vCPUs (Intel Xeon).", "r²SCAN relaxation of the glass in our DFT code, 6 runs (114 atoms): 117 to 315 s each on 16 vCPUs (AMD EPYC, Intel Xeon).", "levels of the glass in our DFT code, once with HSE06 and twice with dielectric-dependent PBE0, 6 runs (114 atoms): 293 to 577 s each on 16 vCPUs (AMD EPYC, Intel Xeon).", "melt and quench of the insulator on the channel with PET-MAD, 10 runs (293 atoms): 881 to 1,518 s each on 16 vCPUs (AMD EPYC, Intel Xeon).", "r²SCAN relaxation of the stack in our DFT code, 10 runs (383 atoms): 364 to 994 s each on 16 vCPUs (AMD EPYC, Intel Xeon)."]}